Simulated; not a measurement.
{"formula": "LaPd9Zn3", "space_group": "C2/m", "property": "electric field gradients and quadrupole couplings", "method": {"name": "r²SCAN", "program": "our DFT code", "known_error": "In our tests on 74 crystals, 83 quadrupole couplings of various elements lay typically 10% from the measured ones, and within 25% four times in five, though small ones can be far off."}, "notes": ["The gradients are for atoms at rest. Vzz is the tensor's principal value of largest size. A coupling is the size of eQVzz/h, for the isotope's tabulated quadrupole moment Q (Stone, IAEA, INDC(NDS)-0833, 2021). A site's number counts its element's sites in the structure's order."], "caution": "Some of these results are doubtful; see the notes after them.", "structure": {"cell": {"a": 5.198, "b": 12.827, "c": 6.643, "beta": 110.12}, "sites": [["La", "2a", 0, 0, 0], ["Pd", "2c", 0, 0, 0.5], ["Pd", "8j", 0.1012, 0.387, 0.2207], ["Pd", "8j", 0.155, 0.1773, 0.3396], ["Zn", "2d", 0, 0.5, 0.5], ["Zn", "4e", 0.25, 0.25, 0]], "relaxed_in": "r²SCAN", "starting_structure": "a calculated one from the Alexandria database"}, "values": {"sites": {"La": {"Vzz_1e21_V_per_m2": -1.67, "asymmetry": 0.02, "Vzz_axis": "at 82° to its shortest bond (to Pd)", "isotope": "139La", "quadrupole_coupling_size_MHz": 8.31, "highest_NQR_line_MHz": 1.78}, "Pd1": {"Vzz_1e21_V_per_m2": 5.37, "asymmetry": 0.59, "isotope": "105Pd", "quadrupole_coupling_size_MHz": 85.7, "highest_NQR_line_MHz": 24.3}, "Pd2": {"Vzz_1e21_V_per_m2": -2.16, "asymmetry": 0.41, "isotope": "105Pd", "quadrupole_coupling_size_MHz": 34.5, "highest_NQR_line_MHz": 10.0}, "Pd3": {"Vzz_1e21_V_per_m2": 4.34, "asymmetry": 0.55, "isotope": "105Pd", "quadrupole_coupling_size_MHz": 69.2, "highest_NQR_line_MHz": 19.7}, "Zn1": {"Vzz_1e21_V_per_m2": -3.69, "asymmetry": 0.84, "isotope": "67Zn", "quadrupole_coupling_size_MHz": 10.9, "highest_NQR_line_MHz": 2.95}, "Zn2": {"Vzz_1e21_V_per_m2": 3.59, "asymmetry": 0.24, "isotope": "67Zn", "quadrupole_coupling_size_MHz": 10.6, "highest_NQR_line_MHz": 3.14}}}, "ground_state": {"method": "r²SCAN", "program": "our DFT code", "energy_above_hull_meV_per_atom": 42, "magnetic_order": "none"}, "notes_on_the_results": {"notes": ["The gradient at Pd1, Pd2 and Pd3 is what is left of large parts that cancel. In our repeats of gradients over 0.3 × 10²¹ V/m² that passed our other checks, our DFT code's and VASP's sizes differed by over a quarter at 3 of 36 sites of Pd and 12 of 55 of Pt.", "At Pd1, Pd2, Pd3, Zn1 and Zn2, a coarser mesh of k-points may change the gradient by up to a quarter, or by 0.04 × 10²¹ V/m² where it is small.", "Where the asymmetry is near 1, Vzz's sign and axis say little."]}, "run_times": {"this_property": ["Our DFT code, r²SCAN single point with electric field gradients, 2 runs (13 atoms): 21 s (450 k-points) and 23 s (900 k-points) on 16 vCPUs (AMD EPYC)."]}}